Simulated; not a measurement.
{"formula": "Ce2Ti2SiO9", "space_group": "C2/m", "property": "magnetic ground state among collinear orders", "method": {"name": "r²SCAN+U (U = 1 eV on Ce and 1.4 eV on Ti)", "program": "dft", "known_error": "On oxides and halides of Ce and uranium we have tested it on only two measured magnets, which are too few to give its error."}, "notes": ["The moments are spins alone, and a site's is that within a sphere whose radius is about 0.4 of its atom's shortest bond.", "A label such as Ce1 counts that element's sites, in the structure's order.", "The electrons with a U may settle in several states, and this is the lowest that a search found in this cell. The moment on Ce is the spin alone, without the orbital moment, which opposes the spin and is usually larger.", "In our tests on UO₂, CeO₂ and CeF₃, the gap in r²SCAN+U was about 1 to 3 eV too narrow (against the measured gaps in Chen and Kaltsoyannis, J. Phys. Chem. C 126, 11426, 2022; Lukens et al., Chemical Science, 2023; and Itoh et al., Journal of Luminescence, 2009)."], "caution": "Some of these results are doubtful; see the notes after them.", "structure": {"cell": {"a": 16.933, "b": 5.741, "c": 7.61, "beta": 111.17}, "sites": [["Ce", "4i", 0.1045, 0, 0.6929], ["Ce", "4i", 0.2102, 0, 0.3031], ["Ti", "4g", 0, 0.2422, 0], ["Ti", "4i", 0.4172, 0, 0.549], ["Si", "4i", 0.3371, 0, 0.0205], ["O", "4h", 0, 0.2759, 0.5], ["O", "4i", 0.0236, 0, 0.1796], ["O", "4i", 0.2427, 0, 0.8722], ["O", "4i", 0.3466, 0, 0.2391], ["O", "4i", 0.473, 0, 0.8137], ["O", "8j", 0.1183, 0.2576, 0.0154], ["O", "8j", 0.1614, 0.2586, 0.4816]], "relaxed_in": "r²SCAN+U (U = 1 eV on Ce and 1.4 eV on Ti)", "starting_structure": "a calculated one from the Materials Project"}, "values": {"magnetic_order": "antiferromagnetic", "kind_of_order_is_decided_in_this_method": false, "net_moment_μB_per_formula_unit": 0.0, "site_moments_μB": {"Ce1": [0.92, -0.92], "Ce2": [0.94, -0.94]}, "list_of_orders": [{"order": "spins opposed in all of the Ce1–Ce1 pairs at 3.69 Å, all of the Ce1–Ce2 pairs at 3.98 Å, all of the Ce2–Ce2 pairs at 4.01 Å, none of the Ce1–Ce2 pairs at 4.33 Å, none at 5.34 Å and none of the Ce1–Ce1 pairs at 5.74 Å", "energy_meV_per_magnetic_atom": -0.2}, {"order": "the ground state's order (spins opposed in all of the Ce1–Ce1 pairs at 3.69 Å, none of the Ce1–Ce2 pairs at 3.98 Å, all of the Ce2–Ce2 pairs at 4.01 Å, none of the Ce1–Ce2 pairs at 4.33 Å, all at 5.34 Å and none of the Ce1–Ce1 pairs at 5.74 Å)", "energy_meV_per_magnetic_atom": -0.2}, {"order": "spins opposed in all of the Ce1–Ce1 pairs at 3.69 Å, all of the Ce1–Ce2 pairs at 3.98 Å, all of the Ce2–Ce2 pairs at 4.01 Å, all of the Ce1–Ce2 pairs at 4.33 Å, none at 5.34 Å and none of the Ce1–Ce1 pairs at 5.74 Å", "energy_meV_per_magnetic_atom": -0.2}, {"order": "spins opposed in all of the Ce1–Ce1 pairs at 3.69 Å, none of the Ce1–Ce2 pairs at 3.98 Å, half of the Ce2–Ce2 pairs at 4.01 Å, none of the Ce1–Ce2 pairs at 4.33 Å, all at 5.34 Å and all of the Ce1–Ce1 pairs at 5.74 Å", "energy_meV_per_magnetic_atom": -0.2}, {"order": "parallel spins", "energy_meV_per_magnetic_atom": 0}]}, "ground_state": {"method": "r²SCAN+U", "program": "dft", "energy_above_hull_meV_per_atom": 1}, "notes_on_the_results": {"notes": ["By their coarse meshes of k-points, the list's energies can be several meV off.", "The lowest orders that were compared lie within 1 meV per magnetic atom of each other, so in this method the crystal would order only below about 10 K, if at all, unless other pairs of spins couple more strongly.", "The magnetic order is undecided, since the lowest states are too close to rank with confidence. One of them has a net moment of 1.0 μB per formula unit, and the values are for another. Spins are opposed in all of the Ce1–Ce1 pairs at 3.69 Å and in none of the Ce1–Ce2 pairs at 3.98 Å. The spins form alternating (110) layers, 1.7 to 3.7 Å apart. The pairs that O bridges at over 140° are Ce–O–Ce at 5.34 Å (143°), all opposed; and Ce–O–Ce at 5.74 Å (149°), all parallel.", "This is the lowest state found from 27 collinear starts. The list's distances and energies, per Ce, are from rougher runs with fewer k-points, on the structure relaxed from parallel spins. With the full k-points, and relaxed only where that promised a gain, this state lies 0.2 meV per Ce below parallel spins. Relaxing this order promised next to no gain, so its structure is the one to which the parallel start relaxed. In the rougher runs, an opposed order at −0.1 meV per Ce has a gap in r²SCAN+U that is 0.05 eV wider than parallel spins'. The list leaves out further states, from −0.1 up."]}}